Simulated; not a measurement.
{"material": "amorphous Si₀.₈Hf₀.₂O₂ on SiGe", "family": "amorphous insulators on silicon, germanium and other cubic channels", "design": {"channel": "SiGe", "host": "Si", "guest": "Hf", "share": 0.2, "nitrogen": 0}, "what": "one periodic stack of amorphous Si₀.₈Hf₀.₂O₂ and SiGe(001), with two interfaces", "formula": "Hf9Ge44O106Si80", "method": "A stack is periodic, with two abrupt interfaces on SiGe(001), and has no native oxide, interlayer, hydrogen or fixed charge. The insulator has just enough extra anions to take the electrons of the faces' cut bonds. The channel is an unstrained, ordered cell of eight atoms, and not a random alloy. The insulator was melted and quenched between the faces by the learned potential PET-MAD, with every mass set to 25 u, under restraints that keep the channel whole, its back bonds free of anions, the anions apart and the film unpolarised. Then r²SCAN relaxed it for up to about eight steps at one k-point, with the channel's inner planes held, and lined up the two sides by the potentials at their atoms. The insulator's edges are medians over 6 cells of the glass alone, which PET-MAD quenched and r²SCAN relaxed. They are from PBE0 with 1/ε∞ of exact exchange, in one snapshot of PET-MAD's zero-point and 300 K vibrations. The channel's edges are HSE06's at r²SCAN's lattice, with the valence edge raised as spin–orbit coupling raises r²SCAN's. The code is our DFT code, but for the channel's lattice and spin–orbit shift and the glass's ε∞, which are VASP's.", "check_against_measurements": {"summary": "This method failed its check, against internal photoemission from one group on 12 channels and photoemission from seven groups on silicon. Between channels, a change in the insulator's conduction edge over the channel's valence edge was 0.68 eV off (root mean square), where 0.5 was allowed and predicting no change gives 0.70. A change of insulator was 0.69 eV off for electrons, against 0.64, and 0.87 for holes, against 0.92. Without silica, both were about twice as far off as predicting no change. Against internal photoemission, the conduction edges of insulators other than silica lay 0.5 eV too low on silicon, on average, and 0.5 eV too high on germanium. Barriers for holes were 0.7 eV too high on average, and Al₂O₃'s and HfO₂'s on silicon 0.9 to 2.3 eV too high. Nine of the alloy channels weren't compared, SiGe among them. The channel's gap, which the barrier for electrons subtracts, is unchecked, as are the density, the permittivity and the bonds.", "properties": {}}, "caveats": ["The potential feels no long-range field, and it sets where the ions near the interface end up, and so the interface's dipole. Melting eight pairs again in r²SCAN moved their mean barriers by up to 0.7 eV, and the standard errors leave that out.", "A stack has a gap if r²SCAN gives it over 0.3 eV at its one k-point. The others are averaged in, and the mean is unsound if they are the majority.", "By our own rule, a cell is partly crystallised if its cations' strongest Bragg peak is over half a perfect crystal's. Glassy ones have 0.15 to 0.4 of it, and some lie between.", "The hybrid's gaps of these glasses can miss those of real films by about 2 eV either way. Silica's is 9.9 eV against a measured 8.9 (Afanas'ev and Stesmans, 2000)."], "this_stack": {"electron_barrier_ev": 2.358, "hole_barrier_ev": 5.717, "r2scan_gap_at_one_k_point_ev": 1.015}, "mean_of_all_stacks": {"electron_barrier_ev": 3.393, "hole_barrier_ev": 4.682, "percent_with_a_gap": 90.0}, "partly_crystallised": false, "strongest_bragg_peak_of_the_cations": 0.237, "mean_atom_of_the_channel_faces": {"bonds_to_insulator_anions": 2.062, "bonds_to_insulator_cations": 0.062, "bonds_along_the_face": 0.0, "share_with_under_four_bonds": 0.062}, "largest_force_left_ev_angstrom": 0.038, "quench_ps": 13.8, "structure_from_learned_potential": {"lattice_angstrom": [[11.106, 0.0, 0.0], [0.0, 11.106, 0.0], [0.0, 0.0, 33.295]], "sites_fractional": [["Si", 0.9731, 0.9799, 0.4217], ["Ge", 0.2801, 0.2816, 0.42], ["Si", 0.0059, 0.5165, 0.4171], ["Ge", 0.2284, 0.7293, 0.4144], ["Si", 0.5288, 0.0279, 0.4118], ["Ge", 0.7336, 0.2496, 0.4112], ["Si", 0.4976, 0.4882, 0.4184], ["Ge", 0.7683, 0.7672, 0.4145], ["Si", 0.1205, 0.3762, 0.3785], ["Ge", 0.3785, 0.1315, 0.3758], ["Si", 0.1161, 0.8822, 0.3781], ["Ge", 0.3869, 0.6265, 0.3767], ["Si", 0.6186, 0.3846, 0.3715], ["Ge", 0.8872, 0.1272, 0.377], ["Si", 0.6221, 0.8766, 0.3742], ["Ge", 0.8794, 0.6247, 0.3732], ["Si", 0.0078, 0.2508, 0.3349], ["Ge", 0.2459, 0.0033, 0.3359], ["Si", 0.0048, 0.7531, 0.3337], ["Ge", 0.2482, 0.5012, 0.3355], ["Si", 0.5017, 0.2514, 0.3324], ["Ge", 0.7517, 0.0043, 0.3343], ["Si", 0.5039, 0.7507, 0.3337], ["Ge", 0.7485, 0.5046, 0.3325], ["Si", 0.1223, 0.125, 0.2919], ["Ge", 0.3778, 0.375, 0.2919], ["Si", 0.1223, 0.625, 0.2919], ["Ge", 0.3778, 0.875, 0.2919], ["Si", 0.6223, 0.125, 0.2919], ["Ge", 0.8778, 0.375, 0.2919], ["Si", 0.6223, 0.625, 0.2919], ["Ge", 0.8778, 0.875, 0.2919], ["Si", 0.0027, 0.0, 0.2502], ["Ge", 0.2472, 0.25, 0.2502], ["Si", 0.0027, 0.5, 0.2502], ["Ge", 0.2472, 0.75, 0.2502], ["Si", 0.5027, 0.0, 0.2502], ["Ge", 0.7472, 0.25, 0.2502], ["Si", 0.5027, 0.5, 0.2502], ["Ge", 0.7472, 0.75, 0.2502], ["Si", 0.1223, 0.375, 0.2085], ["Ge", 0.3778, 0.125, 0.2085], ["Si", 0.1223, 0.875, 0.2085], ["Ge", 0.3778, 0.625, 0.2085], ["Si", 0.6223, 0.375, 0.2085], ["Ge", 0.8778, 0.125, 0.2085], ["Si", 0.6223, 0.875, 0.2085], ["Ge", 0.8778, 0.625, 0.2085], ["Si", 0.0027, 0.25, 0.1668], ["Ge", 0.2472, 0.0, 0.1668], ["Si", 0.0027, 0.75, 0.1668], ["Ge", 0.2472, 0.5, 0.1668], ["Si", 0.5027, 0.25, 0.1668], ["Ge", 0.7472, 0.0, 0.1668], ["Si", 0.5027, 0.75, 0.1668], ["Ge", 0.7472, 0.5, 0.1668], ["Si", 0.1223, 0.125, 0.1251], ["Ge", 0.3778, 0.375, 0.1251], ["Si", 0.1223, 0.625, 0.1251], ["Ge", 0.3778, 0.875, 0.1251], ["Si", 0.6223, 0.125, 0.1251], ["Ge", 0.8778, 0.375, 0.1251], ["Si", 0.6223, 0.625, 0.1251], ["Ge", 0.8778, 0.875, 0.1251], ["Si", 0.0064, 0.9959, 0.0835], ["Ge", 0.25, 0.247, 0.0829], ["Si", 0.01, 0.4989, 0.0836], ["Ge", 0.2562, 0.7388, 0.0829], ["Si", 0.5045, 0.9986, 0.0826], ["Ge", 0.7454, 0.248, 0.0841], ["Si", 0.503, 0.4985, 0.0826], ["Ge", 0.7492, 0.7466, 0.0811], ["Si", 0.1352, 0.3801, 0.0411], ["Ge", 0.3986, 0.1445, 0.0405], ["Si", 0.1207, 0.8616, 0.0426], ["Ge", 0.4085, 0.6428, 0.039], ["Si", 0.6135, 0.3627, 0.0412], ["Ge", 0.8864, 0.1288, 0.0451], ["Si", 0.621, 0.8714, 0.0392], ["Ge", 0.8953, 0.6286, 0.0412], ["Si", 0.9856, 0.2749, 0.0055], ["Ge", 0.2793, 0.9783, 0.0165], ["Si", 0.0433, 0.7155, 0.995], ["Ge", 0.2656, 0.5186, 0.9994], ["Si", 0.5559, 0.2304, 0.9822], ["Ge", 0.7489, 0.0137, 0.0041], ["Si", 0.5007, 0.8285, 0.9812], ["Ge", 0.7734, 0.4767, 0.0097], ["O", 0.8241, 0.1247, 0.4983], ["O", 0.6254, 0.1067, 0.9903], ["O", 0.7951, 0.7239, 0.69], ["Hf", 0.08, 0.9872, 0.6781], ["Si", 0.2885, 0.539, 0.7201], ["O", 0.195, 0.2227, 0.9076], ["Si", 0.397, 0.6891, 0.8567], ["O", 0.8145, 0.1222, 0.83], ["O", 0.6951, 0.7568, 0.569], ["O", 0.8616, 0.1525, 0.6028], ["Si", 0.3113, 0.9258, 0.8589], ["Si", 0.7909, 0.0932, 0.7045], ["Si", 0.8137, 0.72, 0.5923], ["O", 0.7951, 0.4922, 0.6935], ["O", 0.401, 0.0156, 0.5267], ["O", 0.073, 0.3705, 0.761], ["Si", 0.0569, 0.2458, 0.9193], ["O", 0.2779, 0.4097, 0.6977], ["O", 0.4404, 0.2074, 0.952], ["O", 0.6235, 0.5467, 0.7747], ["O", 0.4678, 0.9712, 0.7309], ["O", 0.0298, 0.2487, 0.5021], ["O", 0.8036, 0.9052, 0.8016], ["O", 0.5486, 0.7014, 0.5144], ["Si", 0.6694, 0.4338, 0.9311], ["O", 0.8379, 0.21, 0.6796], ["O", 0.8333, 0.8303, 0.624], ["O", 0.3639, 0.9969, 0.897], ["O", 0.3003, 0.402, 0.554], ["O", 0.1143, 0.6155, 0.4162], ["O", 0.9301, 0.9158, 0.8685], ["O", 0.0356, 0.9417, 0.7932], ["O", 0.6998, 0.3251, 0.6226], ["O", 0.252, 0.7344, 0.4677], ["O", 0.6308, 0.8874, 0.6727], ["O", 0.2366, 0.3528, 0.8171], ["Si", 0.2425, 0.7105, 0.5818], ["O", 0.4279, 0.6472, 0.8112], ["Hf", 0.9306, 0.5577, 0.5152], ["O", 0.3625, 0.8753, 0.9863], ["O", 0.0212, 0.6866, 0.4898], ["O", 0.2451, 0.0704, 0.7752], ["O", 0.6485, 0.0981, 0.7044], ["O", 0.8176, 0.3153, 0.7584], ["O", 0.0201, 0.0381, 0.4635], ["O", 0.8189, 0.9764, 0.9577], ["O", 0.8702, 0.8812, 0.4308], ["Si", 0.8971, 0.422, 0.8804], ["Si", 0.0478, 0.371, 0.5981], ["O", 0.253, 0.9962, 0.6722], ["Si", 0.3346, 0.0848, 0.6457], ["O", 0.5634, 0.8996, 0.9417], ["O", 0.3885, 0.3549, 0.8802], ["O", 0.9893, 0.6035, 0.6637], ["O", 0.2837, 0.2196, 0.6521], ["Si", 0.5491, 0.9975, 0.6921], ["Hf", 0.7711, 0.4804, 0.7519], ["O", 0.4822, 0.9904, 0.456], ["Si", 0.9966, 0.1097, 0.5881], ["O", 0.8822, 0.3682, 0.9914], ["O", 0.3878, 0.4204, 0.6279], ["O", 0.8482, 0.969, 0.6855], ["Si", 0.5862, 0.8123, 0.5443], ["Si", 0.5247, 0.0272, 0.5011], ["O", 0.3952, 0.3921, 0.4292], ["O", 0.5657, 0.5359, 0.4586], ["Si", 0.4808, 0.5464, 0.7804], ["Si", 0.5867, 0.7704, 0.9183], ["O", 0.1891, 0.0013, 0.8484], ["O", 0.9357, 0.4829, 0.458], ["O", 0.1462, 0.6194, 0.983], ["Si", 0.7188, 0.2252, 0.5012], ["O", 0.7386, 0.5488, 0.5198], ["Si", 0.7725, 0.8518, 0.668], ["Si", 0.9701, 0.1182, 0.5016], ["O", 0.4736, 0.0652, 0.658], ["O", 0.1548, 0.7081, 0.6204], ["O", 0.976, 0.739, 0.8217], ["O", 0.0886, 0.5276, 0.8244], ["O", 0.7288, 0.7549, 0.9103], ["Hf", 0.4333, 0.051, 0.7834], ["O", 0.9876, 0.7694, 0.9541], ["O", 0.5277, 0.471, 0.5688], ["Si", 0.155, 0.4463, 0.7915], ["Si", 0.1375, 0.0395, 0.805], ["O", 0.2858, 0.7834, 0.8624], ["O", 0.1536, 0.4129, 0.6285], ["O", 0.9147, 0.3323, 0.8414], ["Si", 0.1623, 0.6514, 0.4944], ["O", 0.5886, 0.1572, 0.5046], ["O", 0.9972, 0.0491, 0.5441], ["O", 0.456, 0.4133, 0.8016], ["Si", 0.3739, 0.3324, 0.8304], ["O", 0.2563, 0.2533, 0.471], ["O", 0.3267, 0.4576, 0.952], ["Si", 0.962, 0.5975, 0.8228], ["O", 0.2669, 0.85, 0.5708], ["Si", 0.3875, 0.4789, 0.583], ["O", 0.9759, 0.1571, 0.8903], ["Si", 0.1094, 0.6899, 0.666], ["O", 0.0395, 0.1235, 0.7148], ["Si", 0.2748, 0.3638, 0.6515], ["O", 0.7269, 0.5304, 0.9615], ["O", 0.5174, 0.7466, 0.8763], ["O", 0.7793, 0.5978, 0.6213], ["O", 0.5455, 0.4886, 0.9132], ["O", 0.5196, 0.6986, 0.9562], ["Si", 0.9351, 0.8757, 0.822], ["O", 0.8279, 0.0867, 0.7526], ["O", 0.0291, 0.4434, 0.5553], ["Hf", 0.6931, 0.4399, 0.5769], ["O", 0.732, 0.7048, 0.4622], ["Hf", 0.178, 0.3491, 0.513], ["O", 0.2222, 0.6355, 0.6916], ["O", 0.0398, 0.2083, 0.9655], ["O", 0.7626, 0.3996, 0.8958], ["O", 0.9001, 0.5595, 0.8652], ["Hf", 0.3604, 0.1722, 0.902], ["O", 0.1823, 0.6588, 0.542], ["O", 0.6139, 0.0631, 0.7919], ["O", 0.6365, 0.1225, 0.4178], ["O", 0.4052, 0.1892, 0.8328], ["O", 0.336, 0.055, 0.5984], ["O", 0.4065, 0.9286, 0.8218], ["O", 0.0657, 0.8134, 0.6866], ["O", 0.3477, 0.577, 0.8825], ["O", 0.6426, 0.3066, 0.9519], ["Si", 0.9328, 0.1886, 0.8457], ["O", 0.2259, 0.5397, 0.7638], ["O", 0.7279, 0.3069, 0.4609], ["O", 0.3572, 0.6218, 0.5887], ["O", 0.6211, 0.9267, 0.5165], ["Hf", 0.9733, 0.2312, 0.7549], ["O", 0.0797, 0.233, 0.5848], ["O", 0.4917, 0.8633, 0.5772], ["Si", 0.8255, 0.2617, 0.6332], ["Si", 0.754, 0.0417, 0.7945], ["O", 0.891, 0.5626, 0.7827], ["O", 0.1701, 0.5051, 0.4862], ["Si", 0.3731, 0.9473, 0.5688], ["O", 0.0051, 0.3817, 0.9108], ["O", 0.9226, 0.3698, 0.6236], ["Si", 0.6442, 0.6204, 0.4887], ["O", 0.0471, 0.0224, 0.6221], ["O", 0.4271, 0.5623, 0.7347], ["O", 0.9141, 0.6716, 0.5632], ["Si", 0.8442, 0.6012, 0.6674], ["Hf", 0.87, 0.8548, 0.9208], ["O", 0.0411, 0.1605, 0.811], ["Si", 0.4012, 0.4754, 0.9114], ["O", 0.736, 0.3135, 0.5395]]}, "structure_after_r2scan": {"lattice_angstrom": [[11.106, 0.0, 0.0], [0.0, 11.106, 0.0], [0.0, 0.0, 33.295]], "sites_fractional": [["Si", 0.97, 0.9799, 0.4207], ["Ge", 0.2749, 0.2835, 0.4197], ["Si", 0.0039, 0.5185, 0.4161], ["Ge", 0.2281, 0.7283, 0.4132], ["Si", 0.5274, 0.0176, 0.411], ["Ge", 0.7254, 0.2415, 0.4092], ["Si", 0.4919, 0.4835, 0.4162], ["Ge", 0.7669, 0.7693, 0.4138], ["Si", 0.1174, 0.3749, 0.3785], ["Ge", 0.375, 0.1286, 0.3778], ["Si", 0.1147, 0.8804, 0.3785], ["Ge", 0.3846, 0.6257, 0.3761], ["Si", 0.6154, 0.3799, 0.3709], ["Ge", 0.8847, 0.1273, 0.3767], ["Si", 0.6211, 0.8718, 0.3727], ["Ge", 0.8764, 0.626, 0.3731], ["Si", 0.0061, 0.25, 0.3342], ["Ge", 0.2447, 0.0017, 0.3357], ["Si", 0.0033, 0.7524, 0.3334], ["Ge", 0.246, 0.4992, 0.3351], ["Si", 0.4974, 0.2476, 0.3324], ["Ge", 0.7507, 0.0026, 0.3337], ["Si", 0.5018, 0.7479, 0.3326], ["Ge", 0.7465, 0.5024, 0.3322], ["Si", 0.1223, 0.125, 0.2919], ["Ge", 0.3778, 0.375, 0.2919], ["Si", 0.1223, 0.625, 0.2919], ["Ge", 0.3778, 0.875, 0.2919], ["Si", 0.6223, 0.125, 0.2919], ["Ge", 0.8778, 0.375, 0.2919], ["Si", 0.6223, 0.625, 0.2919], ["Ge", 0.8778, 0.875, 0.2919], ["Si", 0.0027, 0.0, 0.2502], ["Ge", 0.2472, 0.25, 0.2502], ["Si", 0.0027, 0.5, 0.2502], ["Ge", 0.2472, 0.75, 0.2502], ["Si", 0.5027, 0.0, 0.2502], ["Ge", 0.7472, 0.25, 0.2502], ["Si", 0.5027, 0.5, 0.2502], ["Ge", 0.7472, 0.75, 0.2502], ["Si", 0.1223, 0.375, 0.2085], ["Ge", 0.3778, 0.125, 0.2085], ["Si", 0.1223, 0.875, 0.2085], ["Ge", 0.3778, 0.625, 0.2085], ["Si", 0.6223, 0.375, 0.2085], ["Ge", 0.8778, 0.125, 0.2085], ["Si", 0.6223, 0.875, 0.2085], ["Ge", 0.8778, 0.625, 0.2085], ["Si", 0.0027, 0.25, 0.1668], ["Ge", 0.2472, 0.0, 0.1668], ["Si", 0.0027, 0.75, 0.1668], ["Ge", 0.2472, 0.5, 0.1668], ["Si", 0.5027, 0.25, 0.1668], ["Ge", 0.7472, 0.0, 0.1668], ["Si", 0.5027, 0.75, 0.1668], ["Ge", 0.7472, 0.5, 0.1668], ["Si", 0.1223, 0.125, 0.1251], ["Ge", 0.3778, 0.375, 0.1251], ["Si", 0.1223, 0.625, 0.1251], ["Ge", 0.3778, 0.875, 0.1251], ["Si", 0.6223, 0.125, 0.1251], ["Ge", 0.8778, 0.375, 0.1251], ["Si", 0.6223, 0.625, 0.1251], ["Ge", 0.8778, 0.875, 0.1251], ["Si", 0.0041, 0.9974, 0.0841], ["Ge", 0.2494, 0.2472, 0.0833], ["Si", 0.0089, 0.5003, 0.0837], ["Ge", 0.2553, 0.7409, 0.0831], ["Si", 0.5032, 0.9995, 0.0827], ["Ge", 0.7445, 0.2485, 0.0841], ["Si", 0.4998, 0.5002, 0.0823], ["Ge", 0.7488, 0.7485, 0.0819], ["Si", 0.1348, 0.3807, 0.0412], ["Ge", 0.3996, 0.1488, 0.0402], ["Si", 0.1198, 0.8662, 0.0429], ["Ge", 0.4071, 0.646, 0.0382], ["Si", 0.6143, 0.3671, 0.041], ["Ge", 0.8864, 0.1303, 0.0448], ["Si", 0.6233, 0.8749, 0.0397], ["Ge", 0.8944, 0.6329, 0.0416], ["Si", 0.9833, 0.2791, 0.0065], ["Ge", 0.2849, 0.978, 0.0195], ["Si", 0.0418, 0.7214, 0.9967], ["Ge", 0.2608, 0.5234, 0.0009], ["Si", 0.5634, 0.2419, 0.9828], ["Ge", 0.7468, 0.0186, 0.0042], ["Si", 0.4983, 0.8219, 0.9848], ["Ge", 0.7741, 0.4811, 0.0108], ["O", 0.8118, 0.1123, 0.4961], ["O", 0.6268, 0.1144, 0.9895], ["O", 0.8121, 0.7563, 0.6882], ["Hf", 0.0786, 0.0082, 0.6753], ["Si", 0.2991, 0.5542, 0.7182], ["O", 0.1953, 0.2301, 0.9101], ["Si", 0.3986, 0.7044, 0.8579], ["O", 0.8184, 0.1424, 0.8272], ["O", 0.6642, 0.7244, 0.5763], ["O", 0.8614, 0.1789, 0.6008], ["Si", 0.3149, 0.9426, 0.8588], ["Si", 0.7867, 0.1126, 0.7024], ["Si", 0.8026, 0.7307, 0.5914], ["O", 0.7961, 0.5247, 0.6972], ["O", 0.3926, 0.998, 0.5237], ["O", 0.0696, 0.385, 0.7608], ["Si", 0.056, 0.2539, 0.9205], ["O", 0.2905, 0.4285, 0.6935], ["O", 0.4429, 0.2238, 0.9533], ["O", 0.6258, 0.5629, 0.7778], ["O", 0.4629, 0.9898, 0.7301], ["O", 0.004, 0.2569, 0.4996], ["O", 0.8032, 0.9222, 0.8012], ["O", 0.5424, 0.6944, 0.5131], ["Si", 0.6711, 0.4424, 0.9313], ["O", 0.8266, 0.2318, 0.6781], ["O", 0.8095, 0.8559, 0.6177], ["O", 0.3701, 0.0146, 0.8962], ["O", 0.2809, 0.403, 0.5521], ["O", 0.1191, 0.6098, 0.4176], ["O", 0.9278, 0.9272, 0.8688], ["O", 0.0345, 0.9604, 0.7938], ["O", 0.7099, 0.3595, 0.6184], ["O", 0.2541, 0.7333, 0.4672], ["O", 0.6274, 0.9024, 0.6734], ["O", 0.2357, 0.3657, 0.8158], ["Si", 0.2263, 0.7155, 0.5794], ["O", 0.427, 0.6639, 0.8118], ["Hf", 0.9277, 0.5777, 0.5119], ["O", 0.3602, 0.8726, 0.9881], ["O", 0.014, 0.7045, 0.4836], ["O", 0.2445, 0.0877, 0.7753], ["O", 0.6443, 0.114, 0.7042], ["O", 0.8164, 0.3281, 0.7574], ["O", 0.016, 0.0408, 0.4627], ["O", 0.8168, 0.9832, 0.9571], ["O", 0.8641, 0.8857, 0.4312], ["Si", 0.9034, 0.4382, 0.8819], ["Si", 0.047, 0.3911, 0.5979], ["O", 0.251, 0.0198, 0.6701], ["Si", 0.3362, 0.1004, 0.6421], ["O", 0.5593, 0.9025, 0.9457], ["O", 0.3828, 0.3681, 0.8798], ["O", 0.0044, 0.6151, 0.6748], ["O", 0.2898, 0.2375, 0.6468], ["Si", 0.5453, 0.0136, 0.6915], ["Hf", 0.7713, 0.495, 0.7541], ["O", 0.4884, 0.9628, 0.4546], ["Si", 0.9937, 0.1326, 0.5853], ["O", 0.881, 0.3723, 0.9917], ["O", 0.3924, 0.4374, 0.6224], ["O", 0.8449, 0.9934, 0.6804], ["Si", 0.5732, 0.7964, 0.547], ["Si", 0.5203, 0.0052, 0.4998], ["O", 0.3893, 0.3928, 0.4317], ["O", 0.5648, 0.5363, 0.4552], ["Si", 0.4827, 0.5631, 0.7818], ["Si", 0.5857, 0.7791, 0.9203], ["O", 0.1909, 0.0165, 0.8486], ["O", 0.9285, 0.4917, 0.4569], ["O", 0.1434, 0.6248, 0.9837], ["Si", 0.7033, 0.2093, 0.4974], ["O", 0.733, 0.5439, 0.5167], ["Si", 0.7686, 0.8745, 0.6642], ["Si", 0.9575, 0.1204, 0.4992], ["O", 0.4734, 0.0799, 0.6561], ["O", 0.1482, 0.702, 0.6199], ["O", 0.9768, 0.7555, 0.8198], ["O", 0.0978, 0.5492, 0.8221], ["O", 0.728, 0.764, 0.912], ["Hf", 0.4326, 0.0684, 0.7832], ["O", 0.984, 0.7752, 0.9558], ["O", 0.5098, 0.4695, 0.5576], ["Si", 0.1566, 0.4606, 0.7897], ["Si", 0.1382, 0.0564, 0.8055], ["O", 0.2891, 0.8006, 0.8633], ["O", 0.1597, 0.4318, 0.6258], ["O", 0.9194, 0.3505, 0.8421], ["Si", 0.1518, 0.6623, 0.4919], ["O", 0.5757, 0.1388, 0.5012], ["O", 0.9922, 0.0626, 0.5431], ["O", 0.4545, 0.4302, 0.8022], ["Si", 0.3723, 0.3465, 0.8301], ["O", 0.2377, 0.2596, 0.4708], ["O", 0.3245, 0.4682, 0.9521], ["Si", 0.9688, 0.614, 0.824], ["O", 0.2499, 0.8578, 0.5733], ["Si", 0.3757, 0.4843, 0.5762], ["O", 0.9764, 0.1697, 0.8895], ["Si", 0.1192, 0.7037, 0.6674], ["O", 0.0353, 0.1421, 0.7125], ["Si", 0.2818, 0.3818, 0.6474], ["O", 0.7246, 0.537, 0.9629], ["O", 0.5194, 0.7608, 0.8773], ["O", 0.8149, 0.6195, 0.6239], ["O", 0.5454, 0.4923, 0.9129], ["O", 0.5188, 0.6984, 0.956], ["Si", 0.9338, 0.8917, 0.8221], ["O", 0.827, 0.0993, 0.7503], ["O", 0.0074, 0.4629, 0.5571], ["Hf", 0.6749, 0.4368, 0.5656], ["O", 0.7322, 0.7069, 0.4626], ["Hf", 0.1553, 0.3505, 0.512], ["O", 0.2394, 0.659, 0.6913], ["O", 0.0343, 0.2118, 0.9658], ["O", 0.7666, 0.4204, 0.8953], ["O", 0.9173, 0.5766, 0.8679], ["Hf", 0.3625, 0.1889, 0.9039], ["O", 0.1535, 0.6776, 0.5403], ["O", 0.6146, 0.0798, 0.7912], ["O", 0.6351, 0.1111, 0.4192], ["O", 0.4068, 0.2046, 0.8312], ["O", 0.3386, 0.0607, 0.5955], ["O", 0.4076, 0.9444, 0.8209], ["O", 0.0772, 0.8339, 0.6832], ["O", 0.3505, 0.5912, 0.8832], ["O", 0.6496, 0.3113, 0.9499], ["Si", 0.9352, 0.2065, 0.8453], ["O", 0.23, 0.5471, 0.7605], ["O", 0.7169, 0.298, 0.4594], ["O", 0.3434, 0.6274, 0.5801], ["O", 0.6162, 0.9133, 0.5213], ["Hf", 0.9719, 0.2447, 0.7543], ["O", 0.0786, 0.2554, 0.5798], ["O", 0.4748, 0.8527, 0.5779], ["Si", 0.8276, 0.287, 0.6321], ["Si", 0.7549, 0.0582, 0.7929], ["O", 0.8893, 0.571, 0.7866], ["O", 0.146, 0.5135, 0.4896], ["Si", 0.3637, 0.9446, 0.5677], ["O", 0.0082, 0.3915, 0.9124], ["O", 0.9393, 0.3808, 0.6304], ["Si", 0.6394, 0.62, 0.4857], ["O", 0.0471, 0.0497, 0.6202], ["O", 0.4347, 0.5773, 0.7353], ["O", 0.8891, 0.7041, 0.555], ["Si", 0.8595, 0.6261, 0.6707], ["Hf", 0.8707, 0.8616, 0.9216], ["O", 0.0439, 0.1784, 0.8108], ["Si", 0.4006, 0.4876, 0.9121], ["O", 0.7097, 0.2948, 0.5369]]}, "definitions": "The barrier for holes is the channel's valence edge less the insulator's, and that for electrons is the insulator's conduction edge less the channel's. By our own rule, the glass's valence edge passes over one filled level for every 20 anions, which in oxides usually puts it 0.2 to 0.7 eV under the highest, and with nitrogen can put it further. Its conduction edge passes over up to as many empty levels that are spread over fewer than ten atoms.", "run_times": ["r²SCAN and HSE06 on the channel's crystal in our DFT code (8 atoms): 40 s on 16 vCPUs (AMD EPYC).", "melt, quench and vibrations of the glass with PET-MAD, 6 runs (105 atoms): 878 to 936 s each on 4 vCPUs (Intel Xeon).", "r²SCAN relaxation of the glass in our DFT code, 6 runs (105 atoms): 92 to 231 s each on 16 vCPUs (AMD EPYC, Intel Xeon).", "levels of the glass in our DFT code, once with HSE06 and twice with dielectric-dependent PBE0, 6 runs (105 atoms): 227 to 608 s each on 16 vCPUs (AMD EPYC, Intel Xeon).", "melt and quench of the insulator on the channel with PET-MAD, 10 runs (239 atoms): 597 to 1,427 s each on 16 vCPUs (AMD EPYC, Intel Xeon).", "r²SCAN relaxation of the stack in our DFT code, 10 runs (239 atoms): 244 to 1,088 s each on 16 vCPUs (AMD EPYC, Intel Xeon)."]}